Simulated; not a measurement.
{"formula": "FeSc(AsO4)2", "space_group": "I-4m2", "property": "lattice thermal conductivity", "of": {"temperature_K": 300}, "method": {"name": "the phonons' Boltzmann equation with three-phonon, four-phonon and isotope scattering but none by spins, and wave-like tunnelling between branches, on forces from r²SCAN+U", "program": "The DFT code, phono3py 4.13 and FourPhonon 1.3, with our own scripts for the force constants", "known_error": "In our test of r²SCAN near 300 K on 44 crystals that are bonded in three dimensions, it lay typically 13% above single crystals' measured values and 50% above polycrystals', and one in ten was off by a factor of 2. None of those was a metal or a magnet, or held hydrogen."}, "notes": ["The crystal is taken as perfectly ordered, and any mixing of its elements on one kind of site, as in a solid solution, would usually lower the conductivity, and greatly if their masses differ widely.", "The conductivity is a mean over directions, for the perfect lattice as it is at 0 K, whether or not that survives to this temperature.", "The force constants were fitted to the forces in 58 randomly displaced supercells, with Born charges found by perturbation theory with PBEsol+U, on the crystal as relaxed in that, with a U of 3.5 eV on Fe.", "The strongest bonds set the cubic forces' share, which says little of a loosely held atom.", "The carriers' medians are weighted by the heat that each mode carries, and that of the free path needn't be the product of the other two. These medians follow whichever modes still carry the heat, so more scattering can raise them.", "Branches are counted from the lowest at each wavevector.", "The phonons' mesh has 686 wavevectors, and a listed mode's share of the heat is that of all its equivalent wavevectors together. The modes nearest Γ also stand for the longer waves that the mesh misses, so their shares, and those of the lowest frequencies, depend on the mesh.", "Tunnelling between branches is in the conductivity, and is left out of the shares of the heat and of the medians.", "An element's sites are numbered in the order in which the structure lists them.", "The heat capacity and the diffusivity too are the vibrations' alone.", "Wavevectors q are in the reciprocal axes of the conventional cell.", "The remaining notes are on the crystal's structure and ground state.", "In our tests on oxides, the gap in r²SCAN with a U missed measured ones by 0.5 eV on average, and was about as often too wide as too narrow.", "r²SCAN+U can choose the wrong magnetic order, or give one to a crystal that really has none."], "values": {"conductivity_W_per_m_K": 3.4, "conductivity_by_axis_W_per_m_K": {"a": 3.3, "b": 3.3, "c": 3.4}, "isotopically_pure_conductivity_W_per_m_K": 3.4, "conductivity_in_100_nm_grains_W_per_m_K": 2.9, "conductivity_by_axis_within_one_100_nm_grain_W_per_m_K": {"a": 2.8, "b": 2.8, "c": 3.1}, "frequency_below_which_heat_is_carried_in_100_nm_grains_cm-1": {"50%": 119, "90%": 313}, "percent_of_heat_by_the_lowest_three_branches_in_100_nm_grains": 53, "lattice_thermal_diffusivity_mm2_per_s": 1.2, "isochoric_heat_capacity_MJ_per_m3_K": 2.7, "heat_carriers": {"median_free_path_nm": 5.5, "median_speed_km_per_s": 2.9, "median_lifetime_ps": 1.7, "percent_of_heat_capacity_that_carries_half_the_heat": 1.8}, "frequency_below_which_heat_is_carried_cm-1": {"50%": 93, "90%": 295}, "percent_of_heat_by_frequency_cm-1": {"0 to 50": 21, "50 to 100": 31, "100 to 150": 15, "150 to 200": 13, "200 to 250": 5, "250 to 300": 5, "300 to 350": 3, "350 to 400": 1, "over 400": 5}, "percent_of_heat_by_branch": {"1": 27, "2": 16, "3": 16, "4": 4, "5": 3, "6": 4, "7 to 36": 30}, "modes_that_carry_the_most_heat": [{"branch": 1, "at": "q = (1/7, 0, 0)", "equivalent_wavevectors": 4, "frequency_cm-1": 21, "speed_km_per_s": 2.9, "lifetime_ps": 82, "percent_of_heat": 8.0}, {"branch": 3, "at": "q = (1/7, 0, 1/7)", "equivalent_wavevectors": 8, "frequency_cm-1": 84, "speed_km_per_s": 7.5, "lifetime_ps": 2.7, "percent_of_heat": 3.2}, {"branch": 3, "at": "q = (1/7, 0, 0)", "equivalent_wavevectors": 4, "frequency_cm-1": 53, "speed_km_per_s": 7.1, "lifetime_ps": 5.4, "percent_of_heat": 3.1}, {"branch": 3, "at": "q = (0, 0, 1/7)", "equivalent_wavevectors": 2, "frequency_cm-1": 68, "speed_km_per_s": 8.5, "lifetime_ps": 5.4, "percent_of_heat": 2.5}, {"branch": 3, "at": "q = (1/7, 1/7, 0)", "equivalent_wavevectors": 4, "frequency_cm-1": 66, "speed_km_per_s": 6.3, "lifetime_ps": 5.9, "percent_of_heat": 2.4}, {"branch": 1, "at": "q = (1/7, 0, 1/7)", "equivalent_wavevectors": 8, "frequency_cm-1": 38, "speed_km_per_s": 3.6, "lifetime_ps": 8.0, "percent_of_heat": 2.2}, {"branch": 2, "at": "q = (1/7, 0, 1/7)", "equivalent_wavevectors": 8, "frequency_cm-1": 46, "speed_km_per_s": 4.2, "lifetime_ps": 5.5, "percent_of_heat": 2.1}, {"branch": 2, "at": "q = (1/7, 0, 0)", "equivalent_wavevectors": 4, "frequency_cm-1": 29, "speed_km_per_s": 4.1, "lifetime_ps": 10, "percent_of_heat": 2.0}], "heat_capacity_weighted_anharmonic_linewidth_percent_of_frequency": 3.5, "cubic_forces_at_classical_thermal_displacements_percent_of_harmonic": 15, "four_phonon_percent_of_heat_carrying_phonons_scattering": 14, "tunnelling_percent_of_conductivity": 19}, "structure": {"cell": {"a": 6.626, "c": 6.107}, "sites": [["Fe", "2a", 0, 0, 0], ["Sc", "2c", 0, 0.5, 0.25], ["As", "2b", 0, 0, 0.5], ["As", "2d", 0, 0.5, 0.75], ["O", "8i", 0.1871, 0, 0.6855], ["O", "8i", 0.3095, 0, 0.0656]], "relaxed_in": "r²SCAN+U (U = 2.5 eV on Fe)", "starting_structure": "a calculated one from the Alexandria database"}, "ground_state": {"method": "r²SCAN+U", "program": "dft", "energy_above_hull_meV_per_atom": 54, "magnetic_order": "antiferromagnetic"}, "notes_on_the_results": {"notes": ["The forces are those of the antiferromagnetic state that was calculated, at 0 K. Its spins then have less symmetry than the crystal, so the fit averages the force constants over their domains, and misses the harmonic forces by 0.9%. Heat that the spins carry is left out, and so is their scattering of phonons. That scattering would lower the lattice's part, above all where the spins are disordered. In our test at 300 K, MnF₂, MnO and MnTe, and NiO and Fe₂O₃ with a U, came out at 0.7 to 1.4 times their measured conductivities, but Cr₂O₃ at 3.4 times.", "The conductivity would be 14% higher without four-phonon scattering, and unchanged in the relaxation-time approximation.", "Our own correction for the longest sound waves, which phono3py's mesh samples poorly, gives 10% of the conductivity.", "The grains' walls are taken to scatter every phonon. The conductivity in grains includes 0.64 W/(m K) of tunnelling, which was calculated again with the walls' scattering added to the modes' widths. The values by axis within one grain include tunnelling.", "Tunnelling isn't calculated again for the mean values without four-phonon scattering and with one isotope of each element, but is held at 0.64 W/(m K).", "By the fitted force constants, the lowest optical mode at Γ is 93 cm⁻¹, moving the atoms mostly perpendicular to c, with 100% of its kinetic energy on O (59% on O1 and 41% on O2); and the lowest mode of the waves that double the cell, at q = (1/2, 1/2, 0), is 91 cm⁻¹, with 62% of its kinetic energy on Fe, 22% on As (15% on As2) and 16% on O (13% on O2). A mode can be low because its atoms are heavy, so these shares needn't show which atom is held most loosely.", "A separate calculation of its harmonic spectrum, by frozen waves, found no imaginary mode at its own wavevectors."]}, "run_times": {"this_property": ["Drawing of randomly displaced supercells: 2 s on 4 vCPUs (AMD EPYC).", "r²SCAN+U single point, 62 runs (spin-polarised): from 14 s (72 atoms, 4 k-points) to 75 s (120 atoms, 2×2×2 k-mesh) on 16 vCPUs, summing to 36 min.", "PBEsol+U single point (24 atoms, 32 k-points, spin-polarised): 22 s on 4 vCPUs (AMD EPYC).", "PBEsol+U single point (24 atoms, 144 k-points, spin-polarised): 27 s on 16 vCPUs (Intel Xeon).", "PBEsol+U relaxation (24 atoms, 32 k-points, spin-polarised, 6 steps): 14 s on 16 vCPUs (AMD EPYC).", "PBEsol+U single point with band energies, 2 runs (24 atoms, 144 k-points, spin-polarised): 26 s (bands at 12 k-points) and 41 s (bands at 64 k-points) on 16 vCPUs (AMD EPYC).", "PBEsol+U DFPT permittivity and Born charges with their ground state (24 atoms, 48 k-points, further k-points of its own for the field's response, spin-polarised): 49 s on 16 vCPUs (AMD EPYC).", "phono3py and FourPhonon, phonon Boltzmann transport with three-phonon scattering and randomly sampled four-phonon processes, after a fit of force constants to given forces (12 atoms, 686 three-phonon q-points): 4.9 min on 16 vCPUs (AMD EPYC).", "Together these used 12 vCPU-hours."]}}